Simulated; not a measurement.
{"formula": "Sr2ZnSbAs", "space_group": "Cmc2_1", "property": "effective masses", "method": {"name": "r²SCAN+rVV10 without spin–orbit coupling or phonons, as the bare bands' conductivity masses, averaged over each edge's carriers at 300 K", "program": "The DFT code and BoltzTraP2 26.3.1", "known_error": "In our tests against HSE06 with spin–orbit coupling, r²SCAN's mean masses were 8% off for the electrons of 12 semiconductors and 13% off for the holes of nine, which were mostly too light."}, "notes": ["A carrier's mass is the harmonic mean over directions.", "The distance to the next band is the least at one k-point, among the states within 0.1 eV of the edge.", "Spin–orbit coupling on its heavy atoms can change the masses markedly.", "Coordinates of k are in the reciprocal axes of the conventional cell."], "caution": "The crystal's structure or ground state is in some doubt; see the notes after the results.", "structure": {"cell": {"a": 4.412, "b": 18.491, "c": 7.268}, "sites": [["Sr", "4a", 0, 0.0122, 0], ["Sr", "4a", 0, 0.1946, 0.2496], ["Zn", "4a", 0, 0.3747, 0.0809], ["Sb", "4a", 0, 0.1657, 0.7494], ["As", "4a", 0, 0.428, 0.7753]], "relaxed_in": "r²SCAN+rVV10", "starting_structure": "a calculated one, made by putting other elements into a structure from the Materials Project or the Crystallography Open Database and relaxing it with the learned potential PET-OMat"}, "values": {"electron_mass_mₑ": 0.63, "electron_masses_by_direction_mₑ": {"along c": 0.39, "along a": 0.5, "along b": 4.1}, "electron_density_of_states_mass_mₑ": 1.1, "effective_density_of_conduction_states_at_300_K_per_cm3": 3e+19, "conduction_bottom_at": "near k = (0.48, 0.02, 0)", "distance_to_the_next_conduction_band_eV": 0.75, "hole_mass_mₑ": 0.24, "hole_masses_by_direction_mₑ": {"along a": 0.11, "along b": 0.56, "along c": 0.64}, "hole_density_of_states_mass_mₑ": 0.32, "effective_density_of_valence_states_at_300_K_per_cm3": 4.5e+18, "valence_top_at": "Γ", "distance_to_the_next_valence_band_eV": 0.38}, "ground_state": {"method": "r²SCAN+rVV10", "program": "dft", "energy_above_hull_meV_per_atom": 2, "magnetic_order": "none"}, "notes_on_the_results": {"notes": ["The remaining notes are on the crystal's structure and ground state.", "In r²SCAN+rVV10, a gap as narrow as this crystal's is often half the real one, or less."]}, "run_times": {"this_property": ["r²SCAN+rVV10 single point with band energies, 6 runs (10 atoms, 120 k-points): from 14 s (bands at 42 k-points) to 26 s (bands at 251 k-points) on 16 vCPUs (AMD EPYC), summing to 2.1 min.", "r²SCAN+rVV10 single point with band energies (10 atoms, 120 k-points, bands at 1 k-point): 31 s on 4 vCPUs (AMD EPYC).", "BoltzTraP2, band interpolation and Boltzmann transport (10 atoms, 3 bands, 601 irreducible k-points): 18 s on 4 vCPUs (AMD EPYC).", "Together these used 38 vCPU-minutes."]}}